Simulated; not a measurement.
{"formula": "Mg3AgZn", "space_group": "Cmcm", "property": "optical response and colour of a metal", "method": {"name": "r²SCAN", "program": "dft", "known_error": "In our tests on 21 metals, its reflectance near 633 nm missed the measured one by 4 percentage points in the median, but by 19 to 28 in copper, TiN and AuAl₂, and in an earlier test by 38 in VN."}, "notes": ["The spectrum is that of independent particles, without local fields or spin–orbit coupling. The free electrons' damping isn't calculated, but taken as 0.1 eV. The transitions between bands are smeared by 0.1 eV, and their lifetimes, which would smooth peaks and dips, are left out.", "A reflectance is a flat surface's at normal incidence, and the colour is that of its mirror reflection in daylight. They and ε are means over polarisations. The film is free-standing and has that mean ε, and the sunlight is AM1.5G. The sphere is far smaller than the wavelength, and a value for a range is a mean over photon energy.", "r²SCAN puts the filled d bands of Ag too high, so any transitions from them begin too low, in a true metal by some tenths of an eV.", "The lowest plasmon is taken as the first energy at which ε₁ rises through zero with an ε₂ under 2, or under 5 if that zero is sharp. The strongest peak of energy loss can lie far higher. Over 8 eV ε₁ often grazes zero, so the plasmon can be many eV wide, and another zero could have counted. Its energy hasn't been tested against measurement."], "structure": {"cell": {"a": 4.62, "b": 17.439, "c": 4.635}, "sites": [["Mg", "4c", 0, 0.0611, 0.25], ["Mg", "4c", 0, 0.2499, 0.25], ["Mg", "4c", 0, 0.4383, 0.25], ["Ag", "4c", 0, 0.8462, 0.25], ["Zn", "4c", 0, 0.6548, 0.25]], "relaxed_in": "r²SCAN", "starting_structure": "a calculated one from the Alexandria database"}, "values": {"unscreened_plasma_energy_of_free_electrons_eV": 7.54, "least_unscreened_plasma_energy_over_polarisations_eV": 7.35, "polarisation_of_plasmon_and_onset": "none, as they are those of the mean ε", "lowest_plasmon_eV": 10.72, "interband_onset_eV": null, "reflectance_percent": {"450 nm": 83, "550 nm": 82, "633 nm": 85, "650 nm": 85}, "permittivity_at_633_nm": {"ε1": -28, "ε2": 15}, "interband_ε2": {"0.5 eV": 54, "0.75 eV": 35, "1 eV": 49, "1.25 eV": 39, "1.5 eV": 43, "2 eV": 14, "3 eV": 4.8, "5 eV": 1.2}, "plasmonic_quality_−ε1/ε2_at_633_nm": 1.9, "colour_CIELAB": {"L*": 93, "a*": 2, "b*": -1, "C*": 2}, "sunlight_absorbed_by_an_opaque_piece_percent": 17, "daylight_through_a_10_nm_film_percent": 21, "width_of_hyperbolic_range_eV": 0.0, "absorption_of_a_small_sphere_in_water_um2_per_um3": {"400 to 700 nm": 7.6, "700 to 1350 nm": 2.0}, "mean_interband_ε2_from_800_to_2500_nm": 42}, "ground_state": {"method": "r²SCAN", "program": "dft", "energy_above_hull_meV_per_atom": 44, "magnetic_order": "none"}, "notes_on_the_results": {"notes": ["The free electrons' plasma energy is 7.54 eV (7.6 along a, 7.3 along b and 7.6 along c). With the transitions between bands, the lowest plasmon lies at 10.72 eV, where the mean ε₁ rises through zero and ε₂, with the free electrons' part, is 0.65.", "Up to 8 eV, the mean ε₂ of the transitions between bands has a local peak of 49 at 1.0 eV. It is already over 1 at 0.3 eV, the lowest energy that is looked at, so no onset is given. A clear window, in which it stays under 1 just above the plasmon, is looked for only where the plasmon lies under 5 eV.", "The absorption of a small sphere of it in water has no strong, clear peak between 0.5 and 5 eV, but rises to 422 μm² per μm³ by 5 eV. The sphere's plasmon needs ε₁ near −3.5 and a small ε₂."]}, "run_times": {"this_property": ["r²SCAN single point with independent-particle optics (10 atoms, 336 k-points, 168-point k-mesh for the optics, 119 bands, k·p interpolation between the k-points): 86 s on 4 vCPUs (AMD EPYC)."]}}